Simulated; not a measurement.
{"formula": "NbFe4Sn", "space_group": "F-43m", "property": "Bader charges", "method": {"name": "r²SCAN, with Bader's analysis of the density", "program": "our DFT code", "known_error": "In our tests on over 100 crystals, our DFT code's and VASP's mean charges of an element differed by 0.01 e in the median, and by about 0.3 e at most, in perchlorates, where our DFT code's match a calculation with all the electrons."}, "notes": ["A Bader charge is not an oxidation state: in a salt it's usually smaller, and in an alloy it also counts how the atoms share the space.", "Our own script averages the atoms' charges, and gives any maximum of the density on a bond between two like atoms of a non-metal or metalloid to those atoms.", "Electrons between the atoms, as in an electride, count as an atom's unless the density has a maximum there.", "The values leave out spin–orbit coupling.", "The remaining notes are on the crystal's structure and ground state.", "r²SCAN puts the magnetic metals Cr, Fe and Co too low in energy beside many of their compounds, so one that has been made can seem unstable, most of all where that element is among its competing phases.", "r²SCAN can give a metal moments that are too large, or that the real one lacks, and can choose the wrong order."], "values": {"mean_charges_e": {"Nb": 0.91, "Fe": -0.19, "Sn": -0.13}, "mean_basin_volumes_Å3": {"Nb": 15.2, "Fe": 12.6, "Sn": 19.0}}, "structure": {"cell": {"a": 6.971}, "sites": [["Nb", "4a", 0, 0, 0], ["Fe", "16e", 0.6252, 0.6252, 0.6252], ["Sn", "4c", 0.25, 0.25, 0.25]], "relaxed_in": "r²SCAN", "starting_structure": "a calculated one from the Open Quantum Materials Database"}, "ground_state": {"method": "r²SCAN", "program": "our DFT code", "energy_above_hull_meV_per_atom": 17, "magnetic_order": "ferrimagnetic"}, "run_times": {"this_property": ["Our DFT code, r²SCAN single point with Bader charges (6 atoms, 1,024 k-points, spin-polarised): 41 s on 4 vCPUs (AMD EPYC)."]}}